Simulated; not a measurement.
{"formula": "CsHgF6", "space_group": "C2/m", "property": "refractive index and optical absorption", "method": {"name": "r²SCAN by independent particles, moved to HSE06's gap, without excitons, local fields, phonons or spin–orbit coupling", "program": "dft", "known_error": "We have no test on magnets, and in our tests on 54 other crystals with direct gaps over 1.2 eV, it missed the refractive index measured below the gap by 3% on average."}, "notes": ["The onsets share the error of HSE06's gap. We have no test on such magnets, and in our tests on 44 magnetic insulators of 3d metals HSE06 missed the measured gap by 0.7 eV on average.", "The remaining notes are on the crystal's structure and ground state.", "r²SCAN can choose the wrong magnetic order, or give one to a crystal that really has none."], "caution": "Some of these results are doubtful; see the notes after them.", "structure": {"cell": {"a": 9.315, "b": 6.014, "c": 6.617, "beta": 120.87}, "sites": [["Cs", "2a", 0, 0, 0], ["Hg", "2d", 0, 0.5, 0.5], ["F", "4i", 0.3483, 0, 0.6132], ["F", "8j", 0.1418, 0.2672, 0.7433]], "relaxed_in": "r²SCAN", "starting_structure": "a calculated one from the Alexandria database"}, "values": {"refractive_index_at_long_wavelengths": 1.84, "electronic_permittivity": 3.37, "refractive_index_at_589_nm": 2.08, "refractive_index_at_589_nm_by_polarisation": {"at 42° from c": 1.9, "at 45° from b": 2.12, "at 52° from c": 2.21}, "birefringence_at_long_wavelengths": 0.05, "birefringence_at_589_nm": 0.303, "abbe_number": null, "onset_of_direct_absorption_at_1_per_μm_eV": 1.71, "onset_above_band_gap_eV": 0.08, "onset_of_direct_absorption_at_10_per_μm_eV": 3.27, "direct_absorption_at_589_nm_per_μm": 2.9, "efficiency_of_an_ideal_solar_cell_0.5_μm_thick_by_direct_absorption_percent": 16.9}, "ground_state": {"method": "r²SCAN", "program": "dft", "energy_above_hull_meV_per_atom": 54, "magnetic_order": "antiferromagnetic"}, "notes_on_the_results": {"notes": ["Every transition is moved up by 1.17 eV, which makes the least direct gap 1.71 eV, as in HSE06. The band gap in HSE06 is 1.63 eV, and without phonons nothing is absorbed between the two.", "The transition across r²SCAN's least direct gap is forbidden or nearly so: its Kane energy 2|p|²/m is under 0.01 eV. No transition at that point up to 3.0 eV higher has a mean Kane energy of 1 eV.", "Some polarisation reaches 1 per μm at 1.71 eV, and each has done so by 2.06 eV. But they don't all reach it at once until 2.83 eV.", "Up to 9 eV, the mean ε₂, smoothed by 0.1 eV, has 6 peaks, of which the lowest in energy and the most prominent are 0.67 at 1.8 eV, 5.8 at 4.3 eV, 6.3 at 5.2 eV and 3.9 at 5.9 eV.", "Light of 589 nm lies above the direct gap, so the index there is the real part of a complex one, which we haven't tested and which can change fast with the wavelength. The mean index rises by 0.2245 from 656 to 486 nm, for an Abbe number of 4.8, which doesn't count, since the crystal absorbs at or near those wavelengths.", "The mean indices, the absorption, its onsets and the efficiency are from n and k averaged over the three principal polarisations, whose permittivities are the eigenvalues of the complex tensor. The electronic permittivity is the mean of those eigenvalues in the static limit, and so needn't be the mean index squared. At 589 nm the three polarisations have indices of 1.91, 2.13 and 2.20, and coefficients 4πk/λ of 0.26, 1.9 and 6.7 per μm. The onsets that are given for single polarisations are for linear ones, which needn't be these. Where the polarisations differ much, a real film or powder can be far from their mean, depending on its grains' size and orientation.", "Sunlight (AM1.5G) offers 24.5 mA/cm² above the band gap of 1.63 eV, of which a film 500 nm thick on a mirror, with no reflection at its front, absorbs 13.9 by direct transitions. With only the radiative loss of a perfect absorber with that gap, a film's efficiency would be 16.9%. That is as uncertain as the absorption near the edge.", "At photon energies where a polarisation has a negative ε₁ and an ε₂ under 0.05, it reflects light and hardly absorbs it, so its k counts as zero in the absorption, the onsets and the efficiency.", "The shift exceeds the gap that it corrects, so the strength of the absorption near the edge is uncertain. Where that absorption is strong, the index is uncertain too, even at long wavelengths. In a magnet one shift for all transitions is crude, and those within an ion's own shell, which colour many such crystals, are missing. If p, d or f levels of Hg form a band edge, spin–orbit coupling mixes them, which can brighten a weak or forbidden transition, though not one that parity forbids, and can shrink the spread between polarisations.", "The remaining notes are on the crystal's structure and ground state.", "In r²SCAN, a gap as narrow as this crystal's is often half the real one, or less."]}, "run_times": {"this_property": ["HSE06 single point with band energies (16 atoms, 24 k-points, bands at 6 k-points, spin-polarised): 74 s on 16 vCPUs (Intel Xeon).", "r²SCAN single point with independent-particle optics (16 atoms, 126 k-points, 133 bands, k·p interpolation between the k-points, spin-polarised): 2.1 min on 16 vCPUs (Intel Xeon).", "r²SCAN single point with independent-particle optics (16 atoms, 126 k-points, 1 k-point for the optics, 23 empty bands, spin-polarised): 48 s on 16 vCPUs (Intel Xeon).", "Together these used 66 vCPU-minutes."]}}